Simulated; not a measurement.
{"formula": "Zr2Ni2AlSb", "space_group": "I-42d", "property": "relaxed structure and formation energy", "method": {"name": "r²SCAN", "program": "dft", "known_error": "On alloys and other crystals with few anions or none in our tests, it missed measured formation enthalpies by 0.05 eV per atom and volumes by 1.5% on average. Its competing phases and elements may have used one too. Put on one zero, their energies agreed within 0.13 meV per atom in nine of ten, but about one magnetic run in fifty ended in another state."}, "notes": ["A learned potential took the relaxation's first steps, and DFT finished it. No distortion of lower symmetry was looked for, except any that an order of spins or orbitals brings, so the crystal may be unstable against one.", "The values with spin–orbit coupling rest on a further run, with no atom moved. All the others leave it out.", "The hull is built from a list of measured and predicted phases of these elements, in the same method. Most of those were relaxed by a learned potential and then loosely by DFT, which in a few left the potential's cell as it was.", "In our tests the cohesive energies of 22 transition metals missed by 0.4 eV per atom on average, and a compound carries its elements' errors in proportion.", "In an intermetallic compound, boride, carbide or silicide of a transition metal, the gap in r²SCAN can be too wide as well as too narrow."], "caution": "Some of these results are doubtful; see the notes after them.", "values": {"formation_energy_eV_per_atom": -0.765, "energy_above_hull_meV_per_atom": 0, "cohesive_energy_eV_per_atom": 5.24, "band_gap_eV": 0.68, "gap_is_direct": false, "least_direct_gap_eV": 0.71, "density_g_per_cm3": 6.82, "volume_Å3_per_atom": 18.21, "magnetic_order": "none", "formation_energy_with_spin_orbit_eV_per_atom": -0.764, "band_gap_with_spin_orbit_eV": 0.68, "least_direct_gap_with_spin_orbit_eV": 0.71, "dimensions_of_bonding": 3, "is_polar": false, "nearest_neighbours_Å": {"Zr–Ni": 2.55, "Ni–Al": 2.59, "Ni–Sb": 2.62}, "neighbours": {"Zr": "4 Ni (2 at 2.55 and 2 at 2.67 Å), 3 Al (1 at 2.94 and 2 at 3.01 Å) and 3 Sb (2 at 3.01 and 1 at 3.08 Å)", "Ni": "4 Zr (2 at 2.55 and 2 at 2.67 Å), 2 Al at 2.59 Å and 2 Sb at 2.62 Å", "Al": "4 Ni at 2.59 Å and 6 Zr (2 at 2.94 and 4 at 3.01 Å)", "Sb": "4 Ni at 2.62 Å and 6 Zr (4 at 3.01 and 2 at 3.08 Å)"}, "lowest_mixture_of_other_formulas": [{"formula": "Zr5NiSb3", "space_group": "P6_3/mcm", "share_of_atoms": 0.395, "formation_energy_eV_per_atom": -0.797, "structure_is_from": "the Materials Project"}, {"formula": "Ni2ZrAl", "space_group": "P6_3/mmc", "share_of_atoms": 0.351, "formation_energy_eV_per_atom": -0.639, "structure_is_from": "OQMD"}, {"formula": "NiAl", "space_group": "Pm-3m", "share_of_atoms": 0.158, "formation_energy_eV_per_atom": -0.676, "structure_is_from": "the Materials Project"}, {"formula": "Zr3Ni4Sb4", "space_group": "I-42m", "share_of_atoms": 0.097, "formation_energy_eV_per_atom": -0.731, "structure_is_from": "OQMD"}], "energy_above_that_mixture_meV_per_atom": -49}, "structure": {"cell": {"a": 6.022, "c": 12.049}, "sites": [["Zr", "8c", 0, 0, 0.244], ["Ni", "8d", 0.2454, 0.25, 0.125], ["Al", "4a", 0, 0, 0], ["Sb", "4b", 0, 0, 0.5]], "relaxed_in": "r²SCAN", "before_relaxation": {"source": "a calculated one from the Open Quantum Materials Database", "space_group": "I-42d", "cell": {"a": 6.043, "c": 12.096}, "sites": [["Zr", "8c", 0, 0, 0.244], ["Ni", "8d", 0.2447, 0.25, 0.125], ["Al", "4a", 0, 0, 0], ["Sb", "4b", 0, 0, 0.5]]}}, "notes_on_the_results": {"notes": ["With a gap as narrow as this crystal's, r²SCAN can put the wrong valley lowest, as it does in Ge.", "The formation energy is relative to ω-Zr (lower in r²SCAN than its usual form), ferromagnetic fcc Ni, fcc Al and rhombohedral Sb.", "Another structure of this formula, one from our own calculations in space group R3m, lies 1 meV per atom above the crystal, which counts as a tie, and has nearly the same volume.", "The relaxed crystal is itself among the listed phases, one from OQMD.", "No moments survive from a start with parallel spins.", "The band gap is indirect, from the zone-boundary point k = (0, 0, 1) to Γ. The least direct gap lies at the zone-boundary point k = (0, 0, 1). Here k is in the reciprocal axes of the conventional cell."]}, "run_times": {"relaxation_and_ground_state": ["The learned potential PET-OMat, first guess at the structure, which DFT may not use (12 atoms): 9 s on 4 vCPUs (Intel Xeon).", "r²SCAN single point, 4 runs (12 atoms): from 13 s (75 k-points) to 21 s (75 k-points, spin-polarised) on 4 vCPUs (AMD EPYC), summing to 67 s.", "r²SCAN relaxation (12 atoms, 5×5×5 k-mesh, 5 steps): 26 s on 4 vCPUs (AMD EPYC).", "r²SCAN single point with band energies, 3 runs (12 atoms, 5×5×5 k-mesh): from 15 s (bands at 14 k-points) to 49 s (bands at 70 k-points) on 4 vCPUs, summing to 84 s.", "r²SCAN+SOC single point with band energies (12 atoms, 75 k-points, bands at 10 k-points): 18 s on 16 vCPUs (AMD EPYC).", "Together these used 17 vCPU-minutes."]}}